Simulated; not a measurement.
{"formula": "Ca2PaScBi4", "space_group": "P2/m", "property": "effective masses", "method": {"name": "r²SCAN+rVV10 without spin–orbit coupling or phonons, as the bare bands' conductivity masses, averaged over each edge's carriers at 300 K", "program": "The DFT code and BoltzTraP2 26.3.1", "known_error": "We have no test on f bands, whose masses depend strongly on the functional."}, "notes": ["A carrier's mass is the harmonic mean over directions.", "The distance to the next band is the least at one k-point, among the states within 0.1 eV of the edge.", "Spin–orbit coupling splits a degenerate valence top, and can make the holes' density-of-states mass lighter.", "In reality an actinide's 5f bands are much changed by spin–orbit coupling and by correlation, which are left out, so the figures for any edge that is made of them are only a rough guide.", "The remaining notes are on the crystal's structure and ground state.", "Few compounds of Pa have been made, so a missing competing phase is likelier than usual.", "The ground state's two gaps alone don't show whether spin–orbit coupling has inverted the bands.", "Without spin–orbit coupling, the gap in r²SCAN+rVV10 of a compound of Pb, Bi or Po can be far wider than the real one, as it is in PbTe and Bi₂Te₃.", "With spin–orbit coupling a gap in r²SCAN+rVV10 is usually too narrow, unless the bands are inverted, so it needn't be nearer the real one than the gap without."], "caution": "Some of these results are doubtful; see the notes after them.", "values": {"electron_mass_mₑ": 0.98, "electron_masses_by_direction_mₑ": {"at 5° from [101]": 0.7, "along b": 0.75, "at 6° from [10−1]": 3.1}, "electron_density_of_states_mass_mₑ": 1.2, "effective_density_of_conduction_states_at_300_K_per_cm3": 3.3e+19, "conduction_bottom_at": "Γ", "distance_to_the_next_conduction_band_eV": 0.0, "hole_mass_mₑ": 0.78, "hole_masses_by_direction_mₑ": {"at 5° from [101]": 0.59, "along b": 0.64, "at 6° from [10−1]": 1.7}, "hole_density_of_states_mass_mₑ": 1.3, "effective_density_of_valence_states_at_300_K_per_cm3": 3.8e+19, "valence_top_at": "Γ", "distance_to_the_next_valence_band_eV": 0.0}, "structure": {"cell": {"a": 7.615, "b": 4.474, "c": 7.803, "beta": 109.24}, "sites": [["Ca", "1a", 0, 0, 0], ["Ca", "1e", 0.5, 0.5, 0], ["Pa", "1f", 0, 0.5, 0.5], ["Sc", "1g", 0.5, 0, 0.5], ["Bi", "2m", 0.2497, 0, 0.7342], ["Bi", "2n", 0.2602, 0.5, 0.2704]], "relaxed_in": "r²SCAN+rVV10", "starting_structure": "a calculated one from the Alexandria database"}, "ground_state": {"method": "r²SCAN+rVV10", "program": "dft", "energy_above_hull_meV_per_atom": 14, "magnetic_order": "none"}, "notes_on_the_results": {"notes": ["Spin–orbit coupling, which is left out, takes much of HSE06's gap, so the real masses may be far from these, and even several times lighter.", "Two bands meet at the valence top, to within 5 meV.", "With spin–orbit coupling HSE06 leaves little or no gap, so the real crystal may be a semimetal without these band edges."]}, "run_times": {"this_property": ["r²SCAN+rVV10 single point with band energies, 6 runs (8 atoms, 96 k-points): from 5 s (bands at 72 k-points) to 32 s (bands at 320 k-points) on 16 vCPUs, summing to 1.7 min.", "BoltzTraP2, band interpolation and Boltzmann transport (8 atoms, 9 bands, 644 irreducible k-points): 44 s on 4 vCPUs (AMD EPYC).", "Together these used 31 vCPU-minutes."]}}